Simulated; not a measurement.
{"formula": "TbSF", "space_group": "P4/nmm", "property": "point defect", "of": {"defect": "Zr on Tb's site"}, "method": {"name": "HSE06 supercell at one k-point, with the atoms held where r²SCAN left them after a search in PBEsol, and corrected for its size", "program": "VASP 6.6.1, with our DFT code for the band gap and the permittivities, and pydefect 0.10.1 for the correction"}, "notes": ["Charges from +1 to −1 were calculated, in a supercell of 48 atoms whose images lie 10.2 Å apart. There, at one mean-value k-point, away from Γ, VASP relaxed ten defect structures with PBEsol, and then, with r²SCAN, the best at each charge that the defect held. A relaxation stops, often at its first step in the second functional, once it is predicted to gain under 4 meV more in the first or 8 meV in the second, and that gain is counted. One that runs out of steps may have up to 50 meV left. The size correction (after Kumagai and Oba) uses a static permittivity of 13.9 to 15.7 by axis.", "Only the nearest neighbours are listed, so longer bonds may be left out.", "A shallow level's depth isn't the hybrid's own, since the model takes its mass and permittivity from the study in r²SCAN.", "The remaining notes are on the crystal's structure and ground state.", "Tb is calculated as trivalent, with its 4f electrons held in the core, so their moment and levels are left out. Its PAW file is pslibrary's, regenerated with an added f projector that was set by agreement with VASP.", "Tb's filled 4f level can really lie above the anions' bands, and narrow the gap greatly.", "The gap in r²SCAN is typically 20 to 30% too narrow, by our tests."], "caution": "Some of these results are doubtful; see the notes after them.", "structure": {"origin_choice": 2, "cell": {"a": 3.791, "c": 6.813}, "sites": [["Tb", "2c", 0.25, 0.25, 0.2265], ["S", "2c", 0.25, 0.25, 0.6459], ["F", "2a", 0.75, 0.25, 0]], "relaxed_in": "r²SCAN", "starting_structure": "a measured one from the Crystallography Open Database"}, "values": {"host_band_gap_eV": 2.17, "stable_charges": [1, 0], "further_charges_may_be_stable": true, "transition_levels": [{"charges": "+1/0", "above_valence_band_eV": 2.15, "below_conduction_band_eV": 0.02, "kind": "shallow donor"}]}, "ground_state": {"method": "r²SCAN", "program": "our DFT code", "energy_above_hull_meV_per_atom": 0, "magnetic_order_without_4f_moments": "none"}, "notes_on_the_results": {"notes": ["VASP then ran HSE06 on three of the defect's structures and on the perfect cell, with the atoms held. Those are the states that were stable in r²SCAN or might become so, with any other spin that lay lowest in PBEsol but that neither of the two could hold, and the hybrid hasn't tested any other charge. The valence-band top is the perfect cell's highest level, moved by r²SCAN's step from its k-point to the true top, and the gap of 2.2 eV is HSE06's by our DFT code. The 4f electrons of Tb are held in the core, so any band edge, level or trapping that they would bring is left out.", "As the Fermi level rises through the gap, the defect's charge goes from +1 to 0. (+1/0) is shallow: no deeper state of its electron was found, and a hydrogen-like model with a calculated band mass of 0.39 free-electron masses binds it by roughly 0.023 eV. No negative state was found to be stable in the gap (but no starting structure put a second electron into the first one's distortion).", "Counting from the valence-band top, the study from r²SCAN's energies, in the same gap, has (+1/0) at 2.07 eV. That study's energy at a charge of 0 isn't plain r²SCAN's, whose self-interaction tends to spread a carrier. The trapped electron's energy is taken from its orbital, as calculated in the same structure without that carrier.", "At a charge of +1, it has 4 F at 2.42 Å and 5 S at 2.68 to 2.72 Å, where Tb had 4 F at 2.44 Å and 5 S at 2.82 to 2.86 Å.", "Where Zr has a partly filled d or f shell, its levels are less sure, since its structures and spins come from semilocal functionals, and a hybrid too can misplace such a shell. At a charge of −1 the extra electrons spread widely from each of the search's usual starting structures that settled in PBEsol, whose conduction band lies too low. So four distorted starting structures were relaxed again at a k-point where that band lies 0.89 eV higher. None gave a settled structure with those electrons localised in the gap. A DX centre isn't ruled out."], "on_the_method": {"known_error": "Twenty donors' levels were 0.13 eV from measured ones on average, but the eight deeper than 0.1 eV were 0.3 off and the worst 1.2."}}, "run_times": {"this_property": ["Our DFT code, r²SCAN single point (6 atoms, 100 k-points): 4 s on 4 vCPUs (AMD EPYC).", "Our DFT code, HSE06 single point (6 atoms, 108 k-points): 9 s on 16 vCPUs (AMD EPYC).", "Our DFT code, r²SCAN single point with band energies (6 atoms, 216 k-points, bands at 4 k-points): 4 s on 4 vCPUs (AMD EPYC).", "Our DFT code, r²SCAN DFPT Γ-point phonons, permittivity and Born charges with their ground state (6 atoms, 150 k-points, 600-point k-mesh for the field's response in a reduced basis, 1,568-point k-mesh for the sum of the electric susceptibility): 98 s on 4 vCPUs (AMD EPYC).", "pydefect, finite-size charge corrections, 15 runs: 2 to 3 s each on 4 vCPUs, summing to 39 s.", "Its runs, timed or not, include those on the perfect crystal, and the semilocal search for the defect's structures."]}}